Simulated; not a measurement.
{"formula": "Rb5Li6B11O22", "space_group": "C2", "property": "the gap in a hybrid whose share of exact exchange follows the crystal's screening", "method": {"name": "a dielectric-dependent hybrid, starting from the crystal as relaxed in r²SCAN", "program": "dft", "run_in": "DD-r²SCANH with spin–orbit coupling", "in_general": "DD-r²SCANH is r²SCAN with a share 1/ε∞ of exact exchange at every range. Elements beyond Ni bring spin–orbit coupling, except beside some lanthanides. Zero-point motion, narrowing wide gaps by up to 1 eV, is omitted. Allowing for both, over 39 solids (Riemelmoser et al., 2026, Nat. Commun. 17, 8323) its mean error was 0.1 eV for gaps under 4.5 eV and 0.4 above. HSE06 rivals it only below 2 eV. The DFT code gives the permittivity and the levels, and our own scripts find the band edges among them.", "caveats": ["This hybrid has no fitted number, but its authors chose r²SCAN as its base by agreement with measured band gaps, and this crystal may have been among those compared."]}, "notes": ["The DFT code calculated the crystal as relaxed in r²SCAN, with no atom moved, in the dielectric-dependent hybrid DD-r²SCANH, which here is r²SCAN with 42.1% exact exchange at every range."], "values": {"band_gap_by_DD-r²SCANH_in_eV": 8.59, "excess_of_the_least_direct_gap_over_the_band_gap_by_DD-r²SCANH_in_eV": 0.16, "electronic_permittivity_by_r²SCAN": 2.37}, "structure": {"cell": {"a": 11.636, "b": 7.111, "c": 13.756, "beta": 106.98}, "sites": [["Rb", "2a", 0, 0, 0], ["Rb", "4c", 0.1795, 0.145, 0.7873], ["Rb", "4c", 0.2019, 0.3383, 0.4112], ["Li", "4c", 0.0805, 0.5249, 0.5946], ["Li", "4c", 0.2084, 0.3115, 0.046], ["Li", "4c", 0.2254, 0.6758, 0.7678], ["B", "2b", 0, 0.1488, 0.5], ["B", "4c", 0.0053, 0.8547, 0.4093], ["B", "4c", 0.0127, 0.7161, 0.7654], ["B", "4c", 0.0485, 0.4173, 0.164], ["B", "4c", 0.1457, 0.5602, 0.9257], ["B", "4c", 0.1572, 0.9091, 0.3162], ["O", "2b", 0, 0.3376, 0.5], ["O", "2b", 0, 0.7477, 0.5], ["O", "4c", 0.0462, 0.0453, 0.5892], ["O", "4c", 0.0517, 0.5333, 0.2454], ["O", "4c", 0.0629, 0.4119, 0.9144], ["O", "4c", 0.0633, 0.75, 0.6813], ["O", "4c", 0.07, 0.8637, 0.2253], ["O", "4c", 0.1181, 0.7105, 0.8587], ["O", "4c", 0.1305, 0.8771, 0.4067], ["O", "4c", 0.1408, 0.3125, 0.1587], ["O", "4c", 0.2362, 0.4805, 0.6831], ["O", "4c", 0.2504, 0.0558, 0.0012]], "relaxed_in": "r²SCAN", "starting_structure": "a measured one from the Crystallography Open Database"}, "notes_on_the_results": {"notes": ["That share is the inverse of the electronic permittivity, which by perturbation theory in r²SCAN is 2.37, the mean of the principal values 2.33, 2.36 and 2.43.", "Band gap in DD-r²SCANH, with spin–orbit coupling: 8.59 eV, indirect, from a point near k = (0, 0.67, 0) to Γ. The least direct gap is 8.75 eV, at Γ. Without the coupling the band gap is the same. The change that the coupling makes was found on a coarser k-mesh. Here k is in the reciprocal axes of the conventional cell."]}, "run_times": {"this_calculation": ["r²SCAN DFPT permittivity and Born charges with their ground state (44 atoms, 24 k-points, further k-points of its own for the field's response): 18 s on 16 vCPUs (AMD EPYC).", "r²SCAN-based global hybrid single point with band energies, 2 runs (44 atoms): 2.3 min (9 k-points, bands at 5 k-points) and 4.1 min (15 k-points, bands at 6 k-points) on 16 vCPUs (AMD EPYC).", "r²SCAN+SOC single point with band energies (44 atoms, 15 k-points, with a search for the band edges over many further k-points): 49 s on 16 vCPUs (AMD EPYC).", "r²SCAN-based global hybrid+SOC single point (44 atoms, 9 k-points): 5.3 min on 32 vCPUs (AMD EPYC).", "Together these used 4.8 vCPU-hours."]}}